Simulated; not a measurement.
{"material": "Rh(111) on NiSi(011) (MnP structure)", "family": "metal films on ceramics with which they would react", "design": {"metal": "Rh(111)", "substrate": "NiSi(011)"}, "interface": "Rh(111) on NiSi(011) (MnP structure)", "metal_structure": "fcc", "model": "A clean film on a clean face, at 0 K. It is strained to a common cell with at least six of its atoms to a layer, and never to a smaller one or a multiple of that, even where the two lattices match, so it usually meets the face at many different sites. The work of adhesion is the work to part them, or twice the metal's surface energy if that is less. The contact angle follows from it by the Young–Dupré equation.", "method": "r²SCAN+rVV10 with PAW at 450 eV, in the DFT code. The learned potential PET-MAD searched for the face's reconstruction and the film's placing, and DFT relaxed the lowest that it found, with the ceramic's lower half held and the film's outer layers rigid. There is no dipole correction. Each material's crystal and surface energy, and an insulator's band edges, were calculated once beforehand, and aren't among this design's timed runs.", "check_against_measurements": {"summary": "This method failed its check. On 45 pairs that would react, changes in the work of adhesion were 1.3 J/m² from those of liquid drops, mostly read at second hand, where 0.45 was allowed and predicting none gives 0.94. Under half of the large changes had the right sign. The drops' works were divided by 0.78, for temperature. A real drop lies on the products of its reaction, while this film lies on the unreacted crystal. The angle was not scored, and the height and any barrier are unchecked.", "properties": {}}, "known_limit": "The work to part is the strained film's, while the metal's surface energy is the unstrained one. The contact angle, the cap on the work of adhesion and any interface energy therefore mix the two, and may be biased where the strain changes the film's area by over 5%, as it does in this cell. The size of that bias wasn't calculated.", "work_of_adhesion_J_per_m2": 4.39, "work_to_part_J_per_m2": 4.39, "work_to_part_before_sides_relax_J_per_m2": 4.67, "work_to_part_by_PET_MAD_J_per_m2": 3.8, "given_back_as_sides_relax_J_per_m2": {"film": 0.14, "ceramic": 0.14}, "contact_angle_degrees": 50, "metal_surface_energy_J_per_m2": 2.67, "ceramic_surface_energy_mean_of_both_faces_J_per_m2": 1.97, "first_layer_above_highest_ceramic_atom_angstrom": 1.66, "first_layer_to_nearest_ceramic_atom": {"Rh–Si": {"least_angstrom": 2.21, "mean_angstrom": 2.38, "film_atoms": 15, "film_atoms_near_the_least": 14, "near_means_within_angstrom": 0.35}, "Rh–Ni": {"least_angstrom": 2.63, "mean_angstrom": 2.82, "film_atoms": 15, "film_atoms_near_the_least": 13, "near_means_within_angstrom": 0.35}}, "in_the_top_angstrom_of_a_cell_of_the_bare_face": "2 Si and 4 Ni", "area_angstrom2": 99.2, "film_principal_strains": [0.0396, 0.0237], "angle_as_laid_between_film_shortest_in_plane_bond_and_face_shortest_repeat_degrees": 9.0, "k_mesh": [3, 2, 1], "crystals": ["NiSi is indexed in Pnma, with a = 5.106 Å, b = 3.337 Å, c = 5.549 Å, as DFT relaxed it. It started from the Crystallography Open Database's entry 2300558, which PET-MAD relaxed first."], "structure_relaxed_by_PET_MAD": {"cell_angstrom": [[5.106, 6.475, 0.0], [-10.213, 6.475, 0.0], [0.0, 0.0, 26.591]], "elements": ["Si", "Si", "Si", "Si", "Si", "Si", "Ni", "Ni", "Ni", "Ni", "Ni", "Ni", "Ni", "Ni", "Ni", "Ni", "Ni", "Ni", "Si", "Si", "Si", "Si", "Si", "Si", "Si", "Si", "Si", "Si", "Si", "Si", "Ni", "Ni", "Ni", "Ni", "Ni", "Ni", "Ni", "Ni", "Ni", "Ni", "Ni", "Ni", "Si", "Si", "Si", "Si", "Si", "Si", "Si", "Si", "Si", "Si", "Si", "Si", "Ni", "Ni", "Ni", "Ni", "Ni", "Ni", "Ni", "Ni", "Ni", "Ni", "Ni", "Ni", "Si", "Si", "Si", "Si", "Si", "Si", "Rh", "Rh", "Rh", "Rh", "Rh", "Rh", "Rh", "Rh", "Rh", "Rh", "Rh", "Rh", "Rh", "Rh", "Rh", "Rh", "Rh", "Rh", "Rh", "Rh", "Rh", "Rh", "Rh", "Rh", "Rh", "Rh", "Rh", "Rh", "Rh", "Rh", "Rh", "Rh", "Rh", "Rh", "Rh", "Rh", "Rh", "Rh", "Rh", "Rh", "Rh", "Rh", "Rh", "Rh", "Rh", "Rh", "Rh", "Rh", "Rh", "Rh", "Rh", "Rh", "Rh", "Rh", "Rh", "Rh", "Rh", "Rh", "Rh", "Rh"], "positions_angstrom": [[-1.682, 9.286, 5.5], [-6.788, 9.286, 5.5], [-1.682, 2.811, 5.5], [-5.974, 6.049, 5.501], [4.239, 6.049, 5.501], [-0.868, 6.049, 5.501], [-5.103, 7.994, 6.281], [0.003, 1.52, 6.281], [0.003, 7.994, 6.281], [-2.553, 11.231, 6.278], [2.553, 4.756, 6.278], [-2.553, 4.756, 6.278], [-5.17, 4.122, 6.485], [-5.17, 10.596, 6.485], [-0.064, 4.122, 6.485], [-2.487, 7.359, 6.486], [-7.593, 7.359, 6.486], [2.62, 7.359, 6.486], [-9.283, 6.051, 7.211], [0.93, 6.051, 7.211], [-4.177, 6.051, 7.211], [-3.479, 9.289, 7.211], [1.627, 2.815, 7.211], [-3.479, 2.815, 7.211], [-6.713, 4.282, 8.248], [-6.713, 10.757, 8.248], [-1.606, 4.282, 8.248], [-0.946, 7.519, 8.248], [-6.053, 7.519, 8.248], [-0.946, 1.044, 8.248], [-5.066, 9.448, 8.989], [0.041, 2.973, 8.989], [0.041, 9.448, 8.989], [-7.7, 6.211, 8.989], [2.513, 6.211, 8.989], [-2.594, 6.211, 8.989], [-5.136, 5.64, 9.343], [-5.142, 12.136, 9.36], [-0.01, 5.646, 9.341], [-2.541, 8.892, 9.302], [-7.622, 8.889, 9.344], [-2.512, 2.427, 9.321], [-4.21, 7.575, 10.111], [-9.262, 7.582, 10.152], [0.957, 7.59, 10.066], [-3.505, 10.809, 10.155], [1.621, 4.32, 10.184], [-3.523, 4.308, 10.191], [-0.922, 9.268, 11.023], [-6.055, 9.185, 11.161], [-0.939, 2.736, 11.092], [-6.726, 5.955, 11.111], [3.458, 5.935, 11.14], [-1.63, 5.851, 11.021], [-5.064, 11.097, 11.959], [0.056, 4.663, 11.934], [-5.038, 4.674, 11.985], [-2.583, 7.897, 11.693], [-7.722, 7.873, 11.937], [2.47, 7.92, 11.842], [-2.472, 10.506, 12.143], [2.588, 4.074, 12.249], [-2.524, 4.006, 12.211], [-0.12, 7.262, 11.969], [-5.14, 7.227, 12.179], [-0.075, 0.793, 12.132], [-4.135, 9.134, 12.863], [0.83, 2.75, 12.892], [0.649, 9.155, 12.934], [-8.538, 5.957, 12.927], [1.588, 6.165, 12.921], [-3.16, 6.1, 12.875], [-3.178, 3.236, 14.7], [-1.57, 5.355, 14.495], [-4.419, 5.774, 14.674], [-6.954, 6.273, 14.595], [0.121, 7.461, 14.585], [-2.579, 7.947, 14.432], [-5.344, 8.356, 14.659], [-7.905, 8.803, 14.598], [-0.657, 2.761, 14.63], [-0.914, 10.118, 14.519], [-3.618, 10.6, 14.574], [-6.32, 10.985, 14.578], [1.12, 4.742, 14.597], [-4.714, 13.198, 14.674], [2.911, 7.094, 14.578], [-2.09, 2.151, 16.84], [-0.379, 4.337, 16.791], [-3.089, 4.812, 16.794], [-5.852, 5.153, 16.815], [1.341, 6.487, 16.772], [-1.379, 6.929, 16.746], [-4.083, 7.373, 16.773], [-6.84, 7.77, 16.832], [-9.541, 8.25, 16.79], [0.31, 9.083, 16.772], [-2.396, 9.515, 16.748], [-5.121, 9.966, 16.774], [-7.822, 10.384, 16.772], [-3.42, 12.136, 16.803], [-6.164, 12.514, 16.785], [-0.825, 1.169, 18.904], [0.877, 3.327, 18.904], [-1.847, 3.759, 18.904], [-4.57, 4.191, 18.904], [2.579, 5.486, 18.904], [-0.145, 5.917, 18.904], [-2.868, 6.349, 18.904], [-5.591, 6.781, 18.904], [-8.315, 7.212, 18.904], [1.558, 8.076, 18.904], [-1.166, 8.507, 18.904], [-3.889, 8.939, 18.904], [-6.613, 9.371, 18.904], [-2.187, 11.097, 18.904], [-4.911, 11.529, 18.904], [-3.322, 3.184, 21.091], [-1.62, 5.342, 21.091], [-4.343, 5.774, 21.091], [-7.067, 6.205, 21.091], [0.082, 7.5, 21.091], [-2.641, 7.932, 21.091], [-5.364, 8.364, 21.091], [-8.088, 8.795, 21.091], [-0.598, 2.752, 21.091], [-0.939, 10.09, 21.091], [-3.662, 10.522, 21.091], [-6.386, 10.953, 21.091], [1.104, 4.91, 21.091], [-4.684, 13.112, 21.091], [2.806, 7.068, 21.091]]}, "structure_relaxed_by_DFT": {"cell_angstrom": [[5.106, 6.475, 0.0], [-10.213, 6.475, 0.0], [0.0, 0.0, 26.591]], "elements": ["Si", "Si", "Si", "Si", "Si", "Si", "Ni", "Ni", "Ni", "Ni", "Ni", "Ni", "Ni", "Ni", "Ni", "Ni", "Ni", "Ni", "Si", "Si", "Si", "Si", "Si", "Si", "Si", "Si", "Si", "Si", "Si", "Si", "Ni", "Ni", "Ni", "Ni", "Ni", "Ni", "Ni", "Ni", "Ni", "Ni", "Ni", "Ni", "Si", "Si", "Si", "Si", "Si", "Si", "Si", "Si", "Si", "Si", "Si", "Si", "Ni", "Ni", "Ni", "Ni", "Ni", "Ni", "Ni", "Ni", "Ni", "Ni", "Ni", "Ni", "Si", "Si", "Si", "Si", "Si", "Si", "Rh", "Rh", "Rh", "Rh", "Rh", "Rh", "Rh", "Rh", "Rh", "Rh", "Rh", "Rh", "Rh", "Rh", "Rh", "Rh", "Rh", "Rh", "Rh", "Rh", "Rh", "Rh", "Rh", "Rh", "Rh", "Rh", "Rh", "Rh", "Rh", "Rh", "Rh", "Rh", "Rh", "Rh", "Rh", "Rh", "Rh", "Rh", "Rh", "Rh", "Rh", "Rh", "Rh", "Rh", "Rh", "Rh", "Rh", "Rh", "Rh", "Rh", "Rh", "Rh", "Rh", "Rh", "Rh", "Rh", "Rh", "Rh", "Rh", "Rh"], "positions_angstrom": [[-1.682, 9.286, 5.5], [-6.788, 9.286, 5.5], [-1.682, 2.811, 5.5], [-5.974, 6.049, 5.501], [4.239, 6.049, 5.501], [-0.868, 6.049, 5.501], [-5.103, 7.994, 6.281], [0.003, 1.52, 6.281], [0.003, 7.994, 6.281], [-2.553, 11.231, 6.278], [2.553, 4.756, 6.278], [-2.553, 4.756, 6.278], [-5.17, 4.122, 6.485], [-5.17, 10.596, 6.485], [-0.064, 4.122, 6.485], [-2.487, 7.359, 6.486], [-7.593, 7.359, 6.486], [2.62, 7.359, 6.486], [-9.283, 6.051, 7.211], [0.93, 6.051, 7.211], [-4.177, 6.051, 7.211], [-3.479, 9.289, 7.211], [1.627, 2.815, 7.211], [-3.479, 2.815, 7.211], [-6.713, 4.282, 8.248], [-6.713, 10.757, 8.248], [-1.606, 4.282, 8.248], [-0.946, 7.519, 8.248], [-6.053, 7.519, 8.248], [-0.946, 1.044, 8.248], [-5.066, 9.448, 8.989], [0.041, 2.973, 8.989], [0.041, 9.448, 8.989], [-7.7, 6.211, 8.989], [2.513, 6.211, 8.989], [-2.594, 6.211, 8.989], [-5.141, 5.633, 9.328], [-5.147, 12.124, 9.345], [-0.011, 5.63, 9.318], [-2.538, 8.888, 9.296], [-7.62, 8.883, 9.326], [-2.508, 2.424, 9.319], [-4.208, 7.567, 10.102], [-9.254, 7.574, 10.124], [0.959, 7.582, 10.038], [-3.506, 10.812, 10.133], [1.614, 4.31, 10.176], [-3.529, 4.311, 10.181], [-0.909, 9.209, 11.023], [-6.046, 9.137, 11.152], [-0.917, 2.686, 11.092], [-6.734, 5.906, 11.114], [3.446, 5.881, 11.125], [-1.62, 5.813, 11.015], [-5.068, 11.057, 11.931], [0.06, 4.62, 11.929], [-5.042, 4.63, 11.974], [-2.571, 7.853, 11.678], [-7.707, 7.832, 11.924], [2.485, 7.881, 11.814], [-2.474, 10.448, 12.1], [2.584, 4.012, 12.227], [-2.52, 3.957, 12.168], [-0.094, 7.21, 11.924], [-5.138, 7.17, 12.147], [-0.066, 0.721, 12.064], [-4.13, 9.088, 12.816], [0.82, 2.674, 12.858], [0.666, 9.105, 12.892], [-8.542, 5.903, 12.887], [1.607, 6.124, 12.889], [-3.157, 6.049, 12.835], [-3.186, 3.224, 14.646], [-1.579, 5.344, 14.474], [-4.427, 5.76, 14.615], [-6.962, 6.259, 14.542], [0.115, 7.454, 14.537], [-2.589, 7.922, 14.418], [-5.353, 8.344, 14.603], [-7.902, 8.809, 14.561], [-0.66, 2.761, 14.59], [-0.921, 10.093, 14.466], [-3.629, 10.567, 14.529], [-6.338, 10.982, 14.508], [1.115, 4.723, 14.562], [-4.714, 13.192, 14.61], [2.905, 7.093, 14.542], [-2.093, 2.136, 16.786], [-0.374, 4.331, 16.743], [-3.092, 4.802, 16.741], [-5.846, 5.144, 16.753], [1.343, 6.473, 16.722], [-1.386, 6.921, 16.702], [-4.088, 7.356, 16.726], [-6.854, 7.755, 16.769], [-9.544, 8.239, 16.739], [0.31, 9.071, 16.72], [-2.4, 9.51, 16.696], [-5.123, 9.953, 16.72], [-7.819, 10.386, 16.723], [-3.418, 12.121, 16.746], [-6.156, 12.518, 16.729], [-0.825, 1.163, 18.836], [0.877, 3.321, 18.836], [-1.847, 3.753, 18.836], [-4.57, 4.185, 18.836], [2.579, 5.48, 18.836], [-0.145, 5.911, 18.836], [-2.868, 6.343, 18.836], [-5.591, 6.775, 18.836], [-8.315, 7.206, 18.836], [1.558, 8.07, 18.836], [-1.166, 8.501, 18.836], [-3.889, 8.933, 18.836], [-6.613, 9.364, 18.836], [-2.187, 11.091, 18.836], [-4.911, 11.523, 18.836], [-3.322, 3.178, 21.023], [-1.62, 5.336, 21.023], [-4.343, 5.767, 21.023], [-7.067, 6.199, 21.023], [0.082, 7.494, 21.023], [-2.641, 7.926, 21.023], [-5.364, 8.357, 21.023], [-8.088, 8.789, 21.023], [-0.598, 2.746, 21.023], [-0.939, 10.084, 21.023], [-3.662, 10.516, 21.023], [-6.386, 10.947, 21.023], [1.104, 4.904, 21.023], [-4.684, 13.106, 21.023], [2.806, 7.062, 21.023]]}, "notes_on_the_results": {"warnings": ["The ceramic itself would cleave for less than the work of adhesion, at 3.94 J/m².", "By PET-MAD's energies of known phases, these two would react, by 0.34 eV an atom. This is their contact before any new phase has grown."]}, "run_times": ["search of a film's placings with PET-MAD (132 atoms): 76 s on 16 vCPUs (Intel Xeon).", "r²SCAN+rVV10 relaxation of a slab, 5 runs (60 to 132 atoms): 44 to 314 s each on 16 vCPUs (AMD EPYC, Intel Xeon)."]}